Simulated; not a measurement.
{"formula": "Ba2SiTe4", "space_group": "P2_1/m", "property": "band gap", "method": {"name": "HSE06, without phonons or spin–orbit coupling, but for the values that name the coupling", "program": "dft", "known_error": "In our tests on 150 semiconductors to which it gave 1 to 4 eV, HSE06 missed the measured gap by 0.3 eV on average, and was up to about 1 eV too narrow in ionic ones."}, "notes": ["The change that spin–orbit coupling makes to the gap is from HSE06 made self-consistent with it.", "In our tests on 16 gaps under 4 eV, HSE06 with the coupling was 0.2 eV narrower than measured on average, and it can be 1 eV narrower in an ionic crystal.", "Coordinates of k are in the reciprocal axes of the conventional cell."], "caution": "The crystal's structure or ground state is in some doubt; see the notes after the results.", "structure": {"cell": {"a": 7.491, "b": 7.601, "c": 9.634, "beta": 108.84}, "sites": [["Ba", "2e", 0.2176, 0.25, 0.0497], ["Ba", "2e", 0.2785, 0.25, 0.575], ["Si", "2e", 0.7911, 0.25, 0.2077], ["Te", "2e", 0.5924, 0.25, 0.3738], ["Te", "2e", 0.6257, 0.25, 0.9354], ["Te", "4f", 0.0093, 0.5076, 0.2702]], "relaxed_in": "r²SCAN+rVV10", "starting_structure": "a calculated one from the Materials Project"}, "values": {"band_gap_eV": 1.77, "gap_type": "indirect", "valence_top_at": "Γ", "conduction_bottom_at": "zone-boundary point k = (0.5, 0, 0)", "least_direct_gap_eV": 1.83, "least_direct_gap_at": "Γ", "band_gap_with_spin_orbit_eV": 1.6, "least_direct_gap_with_spin_orbit_eV": 1.65}, "ground_state": {"method": "r²SCAN+rVV10", "program": "dft", "energy_above_hull_meV_per_atom": 3, "band_gap_eV": 1.41, "band_gap_with_spin_orbit_eV": 1.27, "magnetic_order": "none"}, "notes_on_the_results": {"notes": ["The remaining notes are on the crystal's structure and ground state.", "Learned potentials relaxed some other structures of this formula and put them higher, and DFT didn't calculate them, so one may still be lower."]}, "run_times": {"this_property": ["HSE06 single point with band energies (14 atoms, 30 k-points, bands at 1 k-point): 24 s on 32 vCPUs (AMD EPYC).", "HSE06 single point with band energies (14 atoms, 12 k-points, bands at 1 k-point): 18 s on 16 vCPUs (Intel Xeon).", "HSE06+SOC single point with band energies (14 atoms, 12 k-points, bands at 1 k-point): 81 s on 32 vCPUs (AMD EPYC).", "Together these used 61 vCPU-minutes."]}}